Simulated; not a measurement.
{"material": "amorphous SiO₂/largely crystalline HfO₂ with an oxide layer of 75% W and 25% Lu", "family": "dipole layers between amorphous silica and largely crystalline hafnia", "design": {"dopant": "Lu", "codopant": "W", "share": 75}, "added_cations_1e14_per_cm2": {"Lu": 1.81, "W": 5.44}, "method": "Learned potentials made this structure. NEP89 quenched the two films, and PET-MAD relaxed them, and then, with every mass set to 25 u, melted the middle of the stack at 5000 K, held it at 3200 K for 4.5 ps, cooled it to 1400 K in 9 ps and then to 100 K, and relaxed it. r²SCAN at 500 eV (PAW, Γ point, dipole correction) then relaxed it for up to 12 steps, towards 0.12 eV/Å. Atoms tagged 0 stayed where the potentials put them, and those tagged 2 moved as one body. The undoped stacks' and crystalline oxides' values were calculated beforehand in the DFT code, with the same PAW files. A threshold shift is the vacuum step of a blank, which is the same stack with a layer of HfO₂, less this stack's.", "check_against_measurements": "This method missed its check: for six elements, differences between mean shifts were 0.32 V off, where 0.25 was allowed and predicting no change gives 0.44. That supports a large change's direction, and not its size. The other quantities are unchecked. No measured shift was compared for Lu. No measured shift was compared for W.", "limits": "There is no silicon channel, gate metal or fixed charge, and the layer was put at the interface by hand. The potentials have no explicit long-range electrostatics. PET-MAD's energies favour large dipoles more than r²SCAN's do, so it probably exaggerates differences between layers. The slab's free faces can set its gap. The melt's height is fixed by an assumed volume for each oxide, which the added thickness mostly repeats.", "note": "This is one small glass. Its step scatters from glass to glass by 0.6 to 1.2 V, depending on the layer, so only the mean of many is a prediction. A state's shares are as the DFT code divides it among the atoms, and another division would give other shares.", "zero_of_the_shifts": "The blank only adds HfO₂ to HfO₂, which should shift nothing, yet its vacuum step lies 0.26 ± 0.05 V from that of the stack with no layer, for an unknown cause. So the zero of these shifts is unsure by about that much, and those from the blank were mostly more negative than the measured ones. This layer's mean shift is negative from the blank and positive from the stack with no layer, so the calculation doesn't show which way it moves a threshold.", "threshold_shift_of_all_cells_V": {"mean": -0.038, "standard_error": 0.074, "cells": 126, "mean_from_the_stack_with_no_layer": 0.243}, "r2SCAN": {"vacuum_step_hafnia_less_silica_eV": -1.563, "slab_gap_eV": 3.038, "highest_filled_state_shares": {"O": 0.95, "Si": 0.0, "Hf": 0.04, "W": 0.0, "Lu": 0.0}, "lowest_empty_state_shares": {"O": 0.37, "Si": 0.0, "Hf": 0.03, "W": 0.6, "Lu": 0.0}, "threshold_shift_V": -0.295, "largest_force_left_eV_per_angstrom": 0.108, "dopants": {"Lu": {"effective_coordination_number": 6.66, "oxygen_bond_angstrom": 2.272, "share_of_its_oxygens_on_Si": 0.0, "share_of_its_oxygens_on_Hf": 0.64}, "W": {"effective_coordination_number": 4.09, "oxygen_bond_angstrom": 1.819, "share_of_its_oxygens_on_Si": 0.08, "share_of_its_oxygens_on_Hf": 0.38}}, "Si_O_Si_bridges": 47, "oxygens_on_one_Si": 2, "O_O_bonds": 0}, "structure_from_the_learned_potentials": {"cell_angstrom": [10.5, 10.5, 31.0], "elements": "O O Si O Si O O O O O Si Si O O O O O O O Si O O Si O O O O O Si O O O O Si O Si O Si O O Si O O O Si O O O Si O Si Si Si Si Si O O O O O O O O O Si Si Si Si O Si O Si Hf O O O Hf Hf O O O O O O Hf Hf O O O O O O O O O O O O O O O Hf Hf O O Hf Hf O O Hf Hf O O O Hf O O Hf Hf Hf O Hf O O O O O Hf O O Hf Hf O Hf O O O O Hf Hf O O Hf Hf O O O O O W O Lu O O O W O Lu W O O O O W W O O O O O O W O", "tags": "00010011011110000011101100110101000001010110010010111111110011111000000011221221212122212111122122222211211112222122112211212112221121111212111211111111111111111111111111111", "positions_angstrom": [[3.497, 2.172, 6.578], [4.709, 10.22, 8.905], [0.591, 2.062, 8.94], [7.475, 2.582, 9.616], [2.102, 1.363, 6.588], [1.678, 7.81, 5.48], [0.604, 2.136, 10.551], [3.235, 3.662, 11.634], [9.574, 1.588, 8.596], [8.581, 0.43, 10.775], [7.002, 4.044, 10.045], [9.519, 5.218, 11.671], [5.786, 3.934, 11.101], [1.025, 2.388, 5.923], [9.637, 4.157, 6.671], [4.038, 8.484, 6.132], [7.383, 0.137, 8.547], [5.687, 0.768, 6.738], [4.814, 8.369, 10.942], [4.516, 4.615, 11.807], [10.354, 5.98, 10.493], [10.448, 8.305, 9.213], [4.592, 1.01, 9.862], [8.184, 4.714, 10.897], [1.365, 6.654, 7.861], [8.922, 6.267, 8.292], [8.323, 7.684, 10.535], [2.351, 7.765, 10.125], [2.509, 8.99, 6.238], [8.742, 9.229, 12.713], [2.26, 10.498, 5.713], [3.217, 1.202, 10.69], [4.19, 7.248, 8.509], [8.236, 1.189, 9.415], [9.948, 6.637, 5.945], [6.011, 10.142, 7.879], [7.526, 5.428, 6.251], [3.909, 7.31, 10.115], [5.747, 3.474, 6.653], [5.276, 9.773, 13.103], [4.978, 2.168, 7.193], [9.074, 6.43, 12.697], [10.282, 3.928, 12.308], [4.911, 2.234, 8.836], [9.001, 5.64, 6.8], [6.704, 7.566, 12.615], [5.216, 6.1, 6.613], [1.629, 1.094, 8.137], [0.297, 2.38, 12.132], [0.963, 3.523, 8.3], [5.275, 8.291, 12.5], [9.487, 7.048, 9.593], [5.679, 0.742, 12.582], [3.125, 2.107, 12.057], [8.253, 7.753, 12.173], [4.158, 5.941, 10.956], [4.804, 4.637, 13.454], [1.721, 2.007, 12.836], [6.573, 4.87, 8.706], [2.074, 9.091, 7.791], [7.219, 0.963, 13.042], [5.762, 0.84, 10.962], [9.782, 1.321, 12.823], [4.411, 1.694, 12.966], [8.579, 0.331, 12.378], [6.244, 4.941, 7.099], [4.938, 7.596, 7.141], [1.471, 7.997, 8.786], [6.199, 8.6, 7.413], [1.042, 6.544, 6.262], [1.518, 5.007, 5.978], [0.704, 3.779, 6.698], [9.839, 9.077, 21.387], [9.753, 4.76, 15.987], [6.435, 6.586, 23.704], [9.935, 4.063, 23.515], [6.448, 3.797, 21.438], [8.185, 5.47, 23.997], [8.18, 9.35, 25.45], [8.18, 10.404, 21.956], [6.435, 4.061, 23.513], [8.15, 5.185, 21.87], [2.934, 6.585, 23.706], [8.989, 9.982, 19.745], [4.684, 5.471, 23.996], [1.183, 0.223, 23.982], [8.188, 6.911, 25.517], [4.673, 2.694, 21.609], [9.934, 1.342, 23.696], [1.353, 2.704, 21.618], [6.368, 0.137, 19.868], [2.759, 1.058, 17.28], [4.686, 5.265, 21.807], [4.682, 9.351, 25.454], [4.684, 6.91, 25.52], [1.195, 7.948, 21.523], [6.432, 9.314, 23.501], [4.682, 4.097, 25.466], [9.934, 6.588, 23.695], [4.682, 1.655, 25.511], [9.935, 9.317, 23.499], [6.435, 8.06, 25.087], [6.521, 4.319, 18.049], [4.717, 10.497, 21.862], [2.934, 9.311, 23.5], [8.228, 6.464, 20.243], [9.949, 3.609, 21.416], [1.217, 5.226, 21.8], [8.094, 2.681, 21.326], [1.183, 5.471, 23.995], [9.935, 8.058, 25.082], [1.185, 4.097, 25.467], [1.184, 1.654, 25.513], [8.364, 3.371, 18.073], [2.934, 8.06, 25.087], [2.933, 1.338, 23.695], [8.198, 7.887, 21.694], [2.963, 3.927, 21.377], [9.934, 2.804, 25.095], [6.434, 2.804, 25.093], [2.97, 5.282, 19.869], [1.369, 1.24, 20.129], [8.183, 4.097, 25.469], [2.835, 7.778, 19.541], [2.932, 4.061, 23.511], [6.561, 7.74, 19.777], [4.656, 7.996, 21.46], [4.682, 0.222, 23.981], [1.179, 6.91, 25.517], [6.434, 1.338, 23.699], [4.744, 1.244, 20.205], [4.653, 6.527, 20.095], [8.184, 1.655, 25.515], [2.92, 9.055, 21.358], [1.149, 10.489, 21.741], [7.942, 8.628, 17.603], [9.89, 4.988, 19.967], [1.183, 9.35, 25.453], [1.157, 6.434, 20.084], [8.184, 0.224, 23.982], [2.938, 8.486, 15.928], [5.515, 2.401, 15.109], [6.556, 9.231, 21.347], [2.934, 2.804, 25.091], [0.777, 10.198, 18.931], [4.158, 7.472, 13.342], [9.903, 7.618, 19.776], [4.529, 3.617, 17.437], [3.748, 5.696, 15.734], [3.119, 7.102, 14.834], [3.016, 2.519, 19.506], [8.126, 1.522, 19.413], [8.218, 5.862, 18.073], [2.989, 3.233, 15.586], [5.35, 6.317, 18.052], [2.758, 2.817, 17.349], [10.127, 2.148, 19.91], [2.495, 9.309, 17.863], [9.77, 4.799, 17.675], [0.387, 8.745, 17.032], [1.087, 3.373, 17.666], [0.618, 5.968, 18.045], [1.583, 6.669, 14.244], [4.875, 3.971, 15.248], [6.162, 7.939, 17.516], [6.447, 5.186, 19.944], [6.334, 4.717, 16.017], [4.895, 9.108, 17.865], [6.133, 2.71, 19.422], [6.04, 7.727, 15.821], [3.151, 10.45, 19.845], [9.59, 9.516, 17.987], [9.14, 0.572, 17.357]]}, "structure_after_r2SCAN": {"cell_angstrom": [10.5, 10.5, 31.0], "elements": "O O Si O Si O O O O O Si Si O O O O O O O Si O O Si O O O O O Si O O O O Si O Si O Si O O Si O O O Si O O O Si O Si Si Si Si Si O O O O O O O O O Si Si Si Si O Si O Si Hf O O O Hf Hf O O O O O O Hf Hf O O O O O O O O O O O O O O O Hf Hf O O Hf Hf O O Hf Hf O O O Hf O O Hf Hf Hf O Hf O O O O O Hf O O Hf Hf O Hf O O O O Hf Hf O O Hf Hf O O O O O W O Lu O O O W O Lu W O O O O W W O O O O O O W O", "tags": "00010011011110000011101100110101000001010110010010111111110011111000000011221221212122212111122122222211211112222122112211212112221121111212111211111111111111111111111111111", "positions_angstrom": [[3.497, 2.172, 6.578], [4.709, 10.22, 8.905], [0.591, 2.062, 8.94], [7.481, 2.584, 9.623], [2.102, 1.363, 6.588], [1.678, 7.81, 5.48], [0.628, 2.143, 10.552], [3.259, 3.699, 11.626], [9.574, 1.588, 8.596], [8.597, 0.435, 10.774], [7.01, 4.049, 10.04], [9.518, 5.223, 11.674], [5.787, 3.963, 11.088], [1.025, 2.388, 5.923], [9.637, 4.157, 6.671], [4.038, 8.484, 6.132], [7.383, 0.137, 8.547], [5.687, 0.768, 6.738], [4.85, 8.425, 10.885], [4.518, 4.686, 11.743], [10.35, 5.989, 10.498], [10.448, 8.305, 9.213], [4.607, 1.014, 9.862], [8.192, 4.714, 10.896], [1.365, 6.654, 7.861], [8.922, 6.267, 8.292], [8.317, 7.687, 10.534], [2.354, 7.815, 10.128], [2.509, 8.99, 6.238], [8.722, 9.24, 12.711], [2.26, 10.498, 5.713], [3.256, 1.21, 10.732], [4.19, 7.248, 8.509], [8.236, 1.189, 9.415], [9.948, 6.637, 5.945], [6.011, 10.142, 7.879], [7.526, 5.428, 6.251], [3.91, 7.37, 10.096], [5.747, 3.474, 6.653], [5.339, 9.845, 13.054], [4.978, 2.168, 7.193], [9.055, 6.434, 12.694], [10.292, 3.934, 12.31], [4.911, 2.234, 8.836], [9.001, 5.64, 6.8], [6.676, 7.577, 12.589], [5.216, 6.1, 6.613], [1.629, 1.094, 8.137], [0.335, 2.392, 12.132], [0.963, 3.523, 8.3], [5.285, 8.37, 12.446], [9.484, 7.052, 9.592], [5.736, 0.819, 12.56], [3.175, 2.151, 12.074], [8.237, 7.759, 12.17], [4.149, 5.992, 10.9], [4.81, 4.892, 13.357], [1.764, 2.05, 12.842], [6.573, 4.87, 8.706], [2.074, 9.091, 7.791], [7.272, 1.036, 13.029], [5.799, 0.882, 10.943], [9.839, 1.306, 12.816], [4.482, 1.775, 12.981], [8.611, 0.345, 12.374], [6.244, 4.941, 7.099], [4.938, 7.596, 7.141], [1.471, 7.997, 8.786], [6.199, 8.6, 7.413], [1.042, 6.544, 6.262], [1.518, 5.007, 5.978], [0.704, 3.779, 6.698], [10.116, 9.957, 21.029], [9.912, 5.535, 15.737], [6.668, 7.425, 23.421], [10.168, 4.902, 23.232], [6.648, 4.622, 21.181], [8.418, 6.31, 23.714], [8.413, 10.189, 25.167], [8.436, 11.286, 21.654], [6.668, 4.9, 23.23], [8.39, 6.006, 21.595], [3.167, 7.424, 23.423], [8.884, 10.614, 19.453], [4.917, 6.31, 23.713], [1.416, 1.062, 23.699], [8.421, 7.75, 25.234], [4.877, 3.532, 21.349], [10.167, 2.181, 23.413], [1.554, 3.508, 21.346], [6.508, 0.973, 19.568], [2.51, 1.787, 17.301], [4.89, 6.103, 21.529], [4.915, 10.19, 25.171], [4.917, 7.749, 25.236], [1.416, 8.759, 21.237], [6.664, 10.153, 23.218], [4.916, 4.936, 25.182], [10.168, 7.427, 23.412], [4.915, 2.494, 25.228], [10.168, 10.156, 23.216], [6.668, 8.899, 24.804], [6.746, 5.095, 17.823], [4.922, 11.338, 21.585], [3.167, 10.15, 23.217], [8.437, 7.29, 19.985], [10.143, 4.411, 21.155], [1.435, 6.043, 21.518], [8.287, 3.516, 21.06], [1.416, 6.31, 23.712], [10.168, 8.898, 24.798], [1.418, 4.936, 25.184], [1.417, 2.493, 25.23], [8.569, 4.17, 17.846], [3.167, 8.899, 24.804], [3.166, 2.177, 23.412], [8.453, 8.73, 21.408], [3.161, 4.748, 21.108], [10.167, 3.643, 24.811], [6.667, 3.643, 24.81], [3.182, 6.085, 19.582], [1.547, 2.018, 19.9], [8.416, 4.936, 25.186], [3.059, 8.574, 19.293], [3.165, 4.9, 23.228], [6.796, 8.556, 19.459], [4.912, 8.839, 21.155], [4.915, 1.061, 23.698], [1.412, 7.749, 25.234], [6.667, 2.177, 23.415], [4.919, 2.066, 19.958], [4.87, 7.342, 19.824], [8.417, 2.494, 25.232], [3.156, 9.864, 21.108], [1.411, 11.32, 21.536], [8.17, 9.371, 17.198], [10.12, 5.773, 19.685], [1.416, 10.189, 25.17], [1.368, 7.243, 19.811], [8.417, 1.064, 23.698], [3.118, 8.973, 15.861], [5.565, 2.822, 15.118], [6.849, 10.071, 21.026], [3.167, 3.643, 24.808], [0.782, 10.744, 19.086], [4.055, 7.666, 13.241], [10.108, 8.4, 19.486], [4.585, 4.247, 17.264], [3.755, 6.131, 15.647], [3.075, 7.542, 14.804], [3.171, 3.335, 19.296], [8.292, 2.303, 19.176], [8.386, 6.654, 17.812], [3.021, 3.695, 15.43], [5.553, 7.076, 17.786], [2.787, 3.542, 17.216], [10.298, 2.871, 19.703], [2.664, 10.054, 17.675], [9.966, 5.618, 17.422], [0.634, 9.642, 16.87], [1.177, 4.256, 17.524], [0.788, 6.822, 17.747], [1.465, 7.208, 14.363], [4.948, 4.405, 15.173], [6.367, 8.687, 17.218], [6.659, 6.011, 19.704], [6.43, 5.246, 15.798], [5.104, 9.865, 17.55], [6.335, 3.538, 19.174], [6.238, 8.393, 15.54], [3.342, 11.249, 19.584], [9.726, 10.266, 17.78], [9.394, 1.378, 17.217]]}, "run_times": ["melt and quench of 2 cells with the learned potential PET-MAD, 64 runs (173 atoms): 2,756 to 6,761 s each on 4 vCPUs (AMD EPYC, Intel Xeon).", "r²SCAN relaxation, 127 runs (173 atoms): 136 to 1,190 s each on 16 vCPUs (AMD EPYC, Intel Xeon).", "HSE06 single point, 4 runs (173 atoms): 491 to 932 s each on 16 vCPUs (AMD EPYC, Intel Xeon)."]}